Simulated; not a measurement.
{"formula": "Rh", "space_group": "Fm-3m", "property": "the elastic constants, and the bulk, shear and Young's moduli, in HSE06", "method": {"name": "small strains in HSE06, starting from the crystal as relaxed in HSE06", "program": "dft", "run_in": "HSE06", "as_run": ["The DFT code strained the relaxed crystal in HSE06. Its stresses are corrected for a coarse k-mesh by runs of r²SCAN. r²SCAN has next to no gap there, so that correction is rough."], "in_general": "The crystal is relaxed in HSE06, with D3 dispersion if its ground state is in HSE06+D3 or has layers, chains or molecules, and strained slightly along each independent direction, in its magnetic order. Each cell's atoms are relaxed on a coarse k-mesh, and r²SCAN's change of stress on a fine one corrects for that, except in magnetic, correlated or nearly gapless insulators. The moduli are Hill's means at 0 K. The DFT code relaxes the crystal and each strained cell's atoms, and gives the stresses. Our own scripts combine them and fit the constants."}, "caution": "Some of these results are doubtful; see the notes after them.", "values": {"bulk_modulus_in_HSE06_in_GPa": 295, "shear_modulus_in_HSE06_in_GPa": 174, "Young's_modulus_in_HSE06_in_GPa": 437}, "structure": {"cell": {"a": 3.778}, "sites": [["Rh", "4a", 0, 0, 0]], "relaxed_in": "HSE06", "starting_structure": "a measured one from the Crystallography Open Database"}, "notes_on_the_results": {"notes": ["The DFT code strained the relaxed crystal in HSE06. Its stresses are corrected for a coarse k-mesh by runs of r²SCAN. r²SCAN has next to no gap there, so that correction is rough.", "Elastic constants in GPa (atoms relaxed under strains of about 2%): C₁₁ = 475, C₁₂ = 205, C₄₄ = 206.", "A polycrystal, by Hill's mean: bulk modulus 295 GPa, shear modulus 174 GPa, Young's modulus 437 GPa, Poisson's ratio 0.25.", "With 4,913 k-points on the coarse mesh in place of 3,375, the bulk and shear moduli are 295 and 174 GPa, and single strains' stiffnesses move by up to 1%.", "Held at the hybrid's lattice and not its own, and with its atoms relaxed, r²SCAN gives a bulk modulus of 310 GPa and a shear modulus of 172 GPa."], "on_the_method": {"caveats": ["With 4,913 k-points on the coarse mesh in place of 3,375, the bulk and shear moduli are 295 and 174 GPa, and single strains' stiffnesses move by up to 1%."]}}, "run_times": {"this_calculation": ["r²SCAN relaxation in a fixed cell for the elastic constants (1 atom, 30×30×30 k-mesh, 1 step): 4 s on 4 vCPUs (AMD EPYC).", "r²SCAN relaxation in a fixed cell for the elastic constants, 2 runs (1 atom, 30×30×30 k-mesh, 1 step): 7 to 12 s each on 16 vCPUs (AMD EPYC).", "HSE06 relaxation in a fixed cell for the elastic constants, 2 runs (1 atom, 15×15×15 k-mesh, 1 step): 48 to 50 s each on 16 vCPUs (AMD EPYC).", "r²SCAN single point for the elastic constants, 6 runs (1 atom): from 2 s (15×15×15 k-mesh) to 10 s (30×30×30 k-mesh) on 4 vCPUs, summing to 35 s.", "HSE06 single point for the elastic constants, 2 runs (1 atom, 17×17×17 k-mesh): 80 s to 2.2 min each on 16 vCPUs.", "Together these used 90 vCPU-minutes."]}}